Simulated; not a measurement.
{"formula": "LaB6", "space_group": "Pm-3m", "property": "relaxed structure and ground state", "method": {"name": "HSEsol", "program": "dft", "in_general": "The crystal is relaxed with density functional theory in a plane-wave PAW code, using HSEsol, a hybrid of PBEsol with a quarter of exact exchange at short range, with spin. DFT starts from a learned potential's guess (PET-MAD or PET-OMat) where that lies near the starting structure, and from the starting structure too where the guess goes far. A few collinear magnetic orders are tried wherever a moment survives, and the relaxation keeps the starting symmetry unless such an order lowers it. All this is at 0 K, for perfectly ordered crystals, without zero-point energy, spin–orbit coupling, a Hubbard U or long-range dispersion forces. Here r²SCAN relaxes each crystal first and searches its magnetic orders. HSEsol then relaxes it again on a coarser k-mesh, and its energy is corrected to the usual mesh by the change that r²SCAN shows between the two. In HSE06, where we tested it, that leaves an error of about 2 meV per atom in an insulator, and up to 20 in a metal. Where both functionals give a crystal no moments and a gap of over 0.15 eV, and r²SCAN shows that the coarser mesh displaces its structure, that is corrected in the same way.", "caveats": ["HSEsol keeps HSE06's screening length, which HSE06's authors chose partly by its agreement with 13 solids' measured band gaps."]}, "notes": ["HSEsol began from r²SCAN's result, and ran on a coarser k-mesh. Its energy is corrected to the usual mesh by the change that r²SCAN shows between the two, which in a metal leaves it uncertain by 5 to 20 meV per atom."], "values": {"volume_Å3_per_atom": 10.02, "density_g_per_cm3": 4.83, "formation_energy_eV_per_atom": -0.599, "band_gap_eV": 0.0, "magnetic_order": "none"}, "structure": {"cell": {"a": 4.123}, "sites": [["La", "1a", 0, 0, 0], ["B", "6f", 0.2004, 0.5, 0.5]], "relaxed_in": "HSEsol", "starting_structure": "a measured one from the Crystallography Open Database", "before_relaxation": {"space_group": "Pm-3m", "cell": {"a": 4.157}, "sites": [["La", "1a", 0, 0, 0], ["B", "6f", 0.1985, 0.5, 0.5]]}}, "measured": ["Measured at an unlisted temperature: a = 4.157 Å (source paper unknown; COD 2104747). The relaxed volume is 2.4% smaller. In the measured cell, the relaxed fractional coordinates put every atom within 0.01 Å of its measured place."], "notes_on_the_results": {"notes": ["Relaxed LaB₆: space group Pm-3m, 7 atoms in the primitive cell, 10.02 Å³ per atom, 4.83 g/cm³", "Neighbours: La has 24 B at 3.03 Å. B has 5 B (1 at 1.65 and 4 at 1.75 Å) and 4 La at 3.03 Å.", "Formation energy: −0.599 eV per atom, from double hcp La (space group P6_3/mmc) and α-rhombohedral B (space group R-3m).", "Magnetism: no moments.", "r²SCAN had relaxed the crystal to 10.23 Å³ per atom.", "Band gap (HSEsol): none, so it is a metal."]}, "run_times": {"this_calculation": ["r²SCAN single point, 6 runs (7 atoms): from 1 s (500 k-points, light settings) to 4 s (128 k-points, spin-polarised) on 4 vCPUs (AMD EPYC), summing to 13 s.", "r²SCAN relaxation (7 atoms, 500 k-points, 5 steps): 7 s on 4 vCPUs (AMD EPYC).", "HSEsol relaxation (7 atoms, 256 k-points, 5 steps): 33 s on 16 vCPUs (AMD EPYC).", "Together these used 10 vCPU-minutes."]}}